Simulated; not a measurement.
{"formula": "SrH2", "space_group": "Pnma", "property": "large polarons", "method": {"name": "r²SCAN, by Fröhlich's model and Feynman's solution of it, from the band masses, the Born charges and the vibrations at Γ", "program": "dft", "known_error": "In our tests on six simple semiconductors and halides, the electrons' coupling lay within 20% of the value that follows from measurements in five (listed by Devreese, arXiv:cond-mat/0004497) and was half of it in CuCl (whose measured phonon we took from memory), and holes, edges of d or f bands and compounds of Pb, Bi or Po weren't tested."}, "notes": ["Masses are in electron masses, at the polar phonons' energy from each band edge, and α is the Fröhlich coupling. The model leaves out short-range forces, which can trap a carrier whatever its α.", "Here k is in the reciprocal vectors of the cell that is given.", "The remaining notes are on the crystal's structure and ground state.", "The gap in r²SCAN is typically 20 to 30% too narrow, by our tests."], "structure": {"cell": {"a": 6.347, "b": 3.842, "c": 7.301}, "sites": [["Sr", "4c", 0.2393, 0.25, 0.1119], ["H", "4c", 0.3551, 0.25, 0.4281], ["H", "4c", 0.473, 0.25, 0.8224]], "relaxed_in": "r²SCAN", "starting_structure": "a measured one, of the deuterated compound, from the Crystallography Open Database"}, "values": {"electron_frohlich_coupling": 1.68, "electron_polaron_binding_meV": 203, "electron_polaron_mass_m_e": 0.98, "hole_frohlich_coupling": 3.26, "hole_polaron_binding_meV": 403, "hole_polaron_mass_m_e": null, "mean_longitudinal_polar_phonon_meV": 118}, "ground_state": {"method": "r²SCAN", "program": "dft", "energy_above_hull_meV_per_atom": 0, "magnetic_order": "none"}, "notes_on_the_results": {"notes": ["ε∞ is 3.78 and ε₀ is 9.98, and 1/ε∞ − 1/ε₀, as a mean over directions, is 0.164. The longitudinal polar modes that screen most lie between 99 and 137 meV.", "Electrons, at a point near k = (0.46, 0.37, 0): the conductivity mass is 0.69, and α uses ⟨√m⟩² = 0.90. Summed over the polar modes, α is 1.68, and with a mean phonon of 118 meV the length √(ħ/2mω) is 6.0 Å. The polaron is bound by 203 meV, and its mass is 0.98. With the band's anisotropy, the coupling adds to the polaron's mass, to first order, as α = 1.86 would in a round band. By direction and band, the masses run from about 0.48 to 1.6 or more, so one mass stands for them only roughly.", "Holes, at Γ: the conductivity mass is 3.0, and α uses ⟨√m⟩² = 3.4. Summed over the polar modes, α is 3.26, and with a mean phonon of 118 meV the length √(ħ/2mω) is 3.1 Å. The polaron is bound by 403 meV, and its mass is 6.7. With the band's anisotropy, the coupling adds to the polaron's mass, to first order, as α = 3.77 would in a round band. By direction and band, the masses run from about 1.5 to 6.7 or more, so one mass stands for them only roughly. So heavy a carrier, with so short a length, may really be a small polaron, which this model doesn't describe. Many carriers would lie further from the edge than the band was followed, so the conductivity mass and the polaron's mass are rough. The band is no ellipsoid, and by a rough estimate its warping could change the polaron's mass by a tenth to a fifth. By another interpolation of the bands, summed over the whole zone with any other valleys, the conductivity mass is about 2.6 instead, so the polaron's mass counts as no value.", "Each band within 0.12 eV of an edge is calculated out to 0.4 Å⁻¹ from it, and interpolated smoothly between the calculated directions. The conductivity mass is from the carriers' mean squared speed in those bands, by Boltzmann's weights. Their kT is set to two fifths of the phonons' energy, so that a parabolic band's current would be carried at that energy.", "For the coupling and the range of masses, a band is taken as a parabola in each direction, which understates α and the polaron's mass where it flattens further out. Where it doesn't reach the phonons' energy, the parabola is fitted where it comes nearest to that, and is rough. In the coupling, a split-off band counts by its Boltzmann factor at 300 K, or is left out if it's over 0.04 eV away and flat in some direction. A polaron's mass is the conductivity mass times the factor that Feynman's whole solution gives for the ellipsoid that best fits its band."]}, "run_times": {"this_property": ["r²SCAN DFPT Γ-point phonons, permittivity and Born charges with their ground state (12 atoms, 54 k-points, further k-points of its own for the field's response): 13 s on 16 vCPUs (AMD EPYC).", "r²SCAN single point with band energies (12 atoms, 54 k-points, bands at 196 k-points): 5 s on 16 vCPUs (AMD EPYC).", "r²SCAN single point with band energies (12 atoms, 54 k-points, bands at 56 k-points): 10 s on 4 vCPUs (AMD EPYC).", "Together these used 5.5 vCPU-minutes."]}}